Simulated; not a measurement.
{"formula": "Ba2LaAsO6", "space_group": "Fm-3m", "property": "Bader charges", "method": {"name": "r²SCAN, with Bader's analysis of the density", "program": "our DFT code", "known_error": "In our tests on over 100 crystals, our DFT code's and VASP's mean charges of an element differed by 0.01 e in the median, and by about 0.3 e at most, in perchlorates, where our DFT code's match a calculation with all the electrons."}, "notes": ["A Bader charge is not an oxidation state: in a salt it's usually smaller, and in an alloy it also counts how the atoms share the space.", "Our own script averages the atoms' charges, and gives any maximum of the density on a bond between two like atoms of a non-metal or metalloid to those atoms.", "The remaining notes are on the crystal's structure and ground state.", "The gap in r²SCAN is typically 20 to 30% too narrow, by our tests."], "structure": {"cell": {"a": 8.411}, "sites": [["Ba", "8c", 0.25, 0.25, 0.25], ["La", "4a", 0, 0, 0], ["As", "4b", 0.5, 0.5, 0.5], ["O", "24e", 0.2793, 0, 0]], "relaxed_in": "r²SCAN", "starting_structure": "a calculated one from the Alexandria database"}, "values": {"mean_charges_e": {"Ba": 1.58, "La": 2.07, "As": 2.83, "O": -1.34}, "mean_basin_volumes_Å3": {"Ba": 22.9, "La": 17.0, "As": 6.0, "O": 13.3}}, "ground_state": {"method": "r²SCAN", "program": "our DFT code", "energy_above_hull_meV_per_atom": 78, "magnetic_order": "none"}, "run_times": {"this_property": ["Our DFT code, r²SCAN single point with Bader charges (10 atoms, 7×7×7 k-mesh): 5 s on 4 vCPUs (AMD EPYC)."]}}